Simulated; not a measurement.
{"case": "P in place of Ge or Si at the interface of Si₀.₅Ge₀.₅ on Si(111)", "method": "The results below are calculated by density functional theory, and not measured. Each follows the name of its functional. The learned potential PET-MAD relaxed 272 starting structures. From its lowest and displacements of the best, r²SCAN in our DFT code (PAW, 500 eV, Gaussian smearing of 0.1 eV) relaxed 29 to 0.02 eV/Å on a shifted 3×3 k-mesh, and gave the listed sites' values on 9×9. The cell keeps the clean superlattice's size. HSE06, also in our DFT code, ran on the whole cell at r²SCAN's structures. Its value is its difference from r²SCAN on 3×3, added to r²SCAN's. Taking that on 2×2 instead moves the energies and shifts that are given by up to 0.01 eV. Band edges are the bulk crystal's in the same functional, placed in the cell by the potential at its atoms. For the lower density, only each region's lowest site, and any undistorted rival of a distorted one, were relaxed again by r²SCAN in a wider cell, with spin where they had it and values on 4×4. The meshes leave a change of under about 0.03 eV between the densities unresolved. A site has spin only where a moment is given. Nothing has spin–orbit coupling.", "check_against_measurements": "Eight partition energies, of B, P and As between Si or Ge and SiGe and of Be and Zn at junctions on GaAs and InP, were compared with values worked out from measured concentrations, after scaling to the measured alloy where that differed. r²SCAN had the preferred side right in all eight and missed them by 0.05 eV (root mean square), and HSE06 by 0.07 eV, against 0.12 eV for guessing no preference. Arsenic was tested only against Ge, and the values on Si are means over two ordered alloys, of which that with 25% Ge gave P no preference. No measurement tested the segregation energies to the interface itself, the shifts, the offsets, any interstitial, any other dopant or host, or any other sort of junction.", "numerical_checks": "In 13 cases at such junctions, r²SCAN single points in VASP came within 0.02 eV of our DFT code's for one segregation energy each and any shift, and a finer k-mesh moved those by up to 0.02 eV. A longer search found no lower site for that energy. In eight more, with Li, Na, Cu, Br, Tl, Pb, Sc and Cd, r²SCAN in VASP came within 0.03 eV.", "limits": "This is one ordered interface at 0 K, with one dopant atom in each cell. It has no steps, dislocations, vacancies, clusters or second phases, which can dominate a real sample, and nothing tests whether so much of the dopant would dissolve.", "interface": "Calculated figures here are r²SCAN's, unless another method is named. The cell is a coherent (111) superlattice of 28 Å of Si and 29 Å of Si₀.₅Ge₀.₅, in the diamond structure, at r²SCAN's lattice constant of Si (a = 5.444 Å). The Si₀.₅Ge₀.₅ is compressed by 1.9% in the plane. The Si₀.₅Ge₀.₅ is an ordered stand-in for the random alloy, in which every atom has two Ge and two Si neighbours. The interfaces lie between bilayers. The atoms and the period were relaxed in r²SCAN from the ideal lattice's sites. No intermixed or stepped interface was tried, and there are no dislocations.", "definitions": "The segregation energy is that of the cell with P on the lowest site found at the interface, less that with it on the lowest found in one side's interior, both in place of Ge or Si. It is negative where the dopant prefers the interface, which reaches from about 4.5 Å under the boundary to 3.2 Å over it. The boundary is the height at which Si, below, meets Si₀.₅Ge₀.₅. The energies in sites count from that lowest site at the interface. Every cell is neutral and has one dopant, so in an interior too the dopants form a sheet. Its carriers can pass to the other side, 1 to 2 nm away, so that reference isn't a bulk crystal's at a set Fermi level. The shift is the rise that the dopant gives to the bands of Si₀.₅Ge₀.₅ against those of Si, from the electrostatic potential at each side's deep atoms, followed along its slope to the boundary. Only one of the cell's two interfaces is doped. An offset is the edge of Si₀.₅Ge₀.₅ less that of Si. P was also tried as an interstitial, with DFT only where the potential put that near the lowest. Sites that replace different atoms are compared at the chemical potentials that the crystals Si and SiGe set.", "warnings": ["The alloy is one ordered arrangement. In r²SCAN two such alloys on Si departed from a steady trend with Ge by about 0.1 eV in the conduction offset and 0.06 eV in donors' energies, so smaller values needn't have a random alloy's sign."], "dopant_density_in_1e14_per_cm2": 1.95, "segregation_energy_eV": {"from the interior of Si": {"r2SCAN": 0.0, "HSE06": 0.0}, "from the interior of Si₀.₅Ge₀.₅": {"r2SCAN": -0.12, "HSE06": -0.11}}, "band_offset_shift_eV": {"r2SCAN": null, "HSE06": null}, "lowest_site_at_the_interface": {"relaxed_in": "r2SCAN", "place": "the third atomic layer of Si", "sort": "in place of Si", "height_over_the_boundary_A": -4.3, "neighbours": "4 Si at 2.33 to 2.38 Å", "replaces_atom": 64}, "partition_energy_eV": {"inside Si₀.₅Ge₀.₅ less inside Si": {"r2SCAN": 0.12, "HSE06": 0.11}}, "band_offsets_eV": {"r2SCAN": {"clean": {"valence": 0.41, "conduction": 0.07}}, "HSE06": {"clean": {"valence": 0.45, "conduction": 0.04}}}, "at_a_lower_density_in_r2SCAN": {"dopant_density_in_1e14_per_cm2": 0.65, "segregation_energy_eV": {"from the interior of Si": 0.01, "from the interior of Si₀.₅Ge₀.₅": -0.03}, "band_offset_shift_eV": null, "neighbours_at_the_interface": "4 Si at 2.34 to 2.35 Å"}, "sites": [{"relaxed_in": "r2SCAN", "place": "the interior of Si", "sort": "in place of Si", "height_over_the_boundary_A": -14.5, "neighbours": "4 Si at 2.34 to 2.38 Å", "replaces_atom": 33, "counts_as_the_interface": false, "energy_eV": {"r2SCAN": 0.0, "HSE06": 0.0}}, {"relaxed_in": "r2SCAN", "place": "the sixth atomic layer of Si", "sort": "in place of Si", "height_over_the_boundary_A": -8.2, "neighbours": "4 Si at 2.33 to 2.38 Å", "replaces_atom": 49, "counts_as_the_interface": false, "energy_eV": {"r2SCAN": 0.0}}, {"relaxed_in": "r2SCAN", "place": "the third atomic layer of Si", "sort": "in place of Si", "height_over_the_boundary_A": -4.3, "neighbours": "4 Si at 2.33 to 2.38 Å", "replaces_atom": 64, "counts_as_the_interface": true, "energy_eV": {"r2SCAN": 0.0, "HSE06": 0.0}, "band_offset_shift_eV": {"r2SCAN": null, "HSE06": null}}, {"relaxed_in": "r2SCAN", "place": "the second atomic layer of Si", "sort": "in place of Si", "height_over_the_boundary_A": -2.0, "neighbours": "4 Si at 2.33 to 2.37 Å", "replaces_atom": 68, "counts_as_the_interface": true, "energy_eV": {"r2SCAN": 0.01, "HSE06": 0.01}, "band_offset_shift_eV": {"r2SCAN": null, "HSE06": null}}, {"relaxed_in": "r2SCAN", "place": "the second atomic layer of Si", "sort": "in place of Si", "height_over_the_boundary_A": -2.0, "neighbours": "4 Si at 2.33 to 2.39 Å", "replaces_atom": 65, "counts_as_the_interface": true, "energy_eV": {"r2SCAN": 0.03}, "band_offset_shift_eV": {"r2SCAN": null}}, {"relaxed_in": "r2SCAN", "place": "the second atomic layer of Si", "sort": "in place of Si", "height_over_the_boundary_A": -2.0, "neighbours": "4 Si at 2.33 to 2.38 Å", "replaces_atom": 66, "counts_as_the_interface": true, "energy_eV": {"r2SCAN": 0.03}, "band_offset_shift_eV": {"r2SCAN": null}}, {"relaxed_in": "r2SCAN", "place": "the first atomic layer of Si", "sort": "in place of Si", "height_over_the_boundary_A": -1.2, "neighbours": "4 Si at 2.34 to 2.39 Å", "replaces_atom": 70, "counts_as_the_interface": true, "energy_eV": {"r2SCAN": 0.06}, "band_offset_shift_eV": {"r2SCAN": null}}, {"relaxed_in": "r2SCAN", "place": "the interior of Si₀.₅Ge₀.₅", "sort": "in place of Si", "height_over_the_boundary_A": 14.1, "neighbours": "2 Si at 2.33 Å and 2 Ge at 2.42 Å", "replaces_atom": 105, "counts_as_the_interface": false, "energy_eV": {"r2SCAN": 0.17}}, {"relaxed_in": "r2SCAN", "place": "the interior of Si₀.₅Ge₀.₅", "sort": "in place of Ge", "height_over_the_boundary_A": 14.1, "neighbours": "2 Si at 2.33 to 2.34 Å and 2 Ge at 2.42 to 2.43 Å", "replaces_atom": 106, "counts_as_the_interface": false, "energy_eV": {"r2SCAN": 0.12, "HSE06": 0.11}}], "change_in_an_electrons_potential_energy": {"about": "In r²SCAN, with the dopant on that lowest site: the median over the other atoms in slices of 4 Å, against the deep atoms of Si.", "height_over_the_boundary_A": [-27, -22, -17, -14, -10, -6, -2, 2, 6, 10, 15, 18, 22, 26], "eV": [0.06, 0.06, 0.05, 0.03, -0.02, -0.23, -0.16, -0.1, -0.05, 0.0, 0.02, 0.03, 0.04, 0.06]}, "why_null": ["For r²SCAN's shift, HSE06's shift, the lower density's shift and a shift in sites: the doped cell has a partly filled band or bent bands, so that the shift depends on where it's read."], "structures": {"about": "Cartesian positions in Å, both relaxed in r²SCAN. The doped one has the lowest site at the interface, and began from PET-MAD's relaxed structure. Atoms count from 1.", "cell": [[7.6995, 0.0, 0.0], [-3.8497, 6.668, 0.0], [0.0, 0.0, 57.3353]], "boundary_z": 27.82, "clean": ["Si 3.849 0.006 0.681", "Si -1.934 3.334 0.719", "Si 1.935 3.334 0.684", "Si 0.000 -0.005 0.722", "Si 0.005 2.226 1.476", "Si -1.918 5.559 1.490", "Si 1.918 5.554 1.479", "Si 3.846 2.219 1.494", "Si 0.002 2.225 3.837", "Si -1.921 5.558 3.847", "Si 1.920 5.555 3.838", "Si 3.847 2.220 3.849", "Si 1.923 1.111 4.634", "Si 5.777 1.110 4.624", "Si 3.849 4.446 4.624", "Si 0.001 4.444 4.634", "Si 1.923 1.111 6.990", "Si 5.776 1.111 6.983", "Si 3.849 4.446 6.983", "Si 0.000 4.444 6.989", "Si 3.850 0.000 7.771", "Si -1.926 3.333 7.771", "Si 1.926 3.334 7.774", "Si -0.001 -0.001 7.773", "Si 3.849 0.000 10.129", "Si -1.926 3.333 10.129", "Si 1.925 3.334 10.131", "Si -0.001 -0.001 10.130", "Si -0.001 2.222 10.915", "Si -1.925 5.556 10.915", "Si 1.924 5.556 10.916", "Si 3.849 2.222 10.916", "Si -0.001 2.222 13.273", "Si -1.926 5.556 13.273", "Si 1.924 5.556 13.273", "Si 3.849 2.222 13.273", "Si 1.924 1.111 14.059", "Si 5.774 1.111 14.059", "Si 3.849 4.445 14.059", "Si -0.001 4.445 14.059", "Si 1.924 1.111 16.417", "Si 5.773 1.111 16.415", "Si 3.848 4.445 16.417", "Si -0.001 4.445 16.416", "Si 3.849 -0.001 17.203", "Si -1.925 3.333 17.201", "Si 1.923 3.334 17.203", "Si -0.002 0.000 17.202", "Si 3.849 -0.001 19.561", "Si -1.926 3.333 19.558", "Si 1.922 3.334 19.561", "Si -0.003 0.000 19.558", "Si -0.002 2.221 20.348", "Si -1.928 5.556 20.342", "Si 1.925 5.556 20.349", "Si 3.849 2.223 20.343", "Si -0.003 2.221 22.707", "Si -1.929 5.556 22.698", "Si 1.925 5.557 22.708", "Si 3.849 2.224 22.698", "Si 1.928 1.109 23.485", "Si 5.769 1.112 23.493", "Si 3.851 4.442 23.494", "Si -0.004 4.447 23.483", "Si 1.929 1.109 25.842", "Si 5.766 1.114 25.853", "Si 3.852 4.442 25.856", "Si -0.006 4.449 25.838", "Si 3.848 -0.005 26.650", "Si -1.917 3.334 26.647", "Si 1.914 3.334 26.613", "Si -0.001 0.005 26.610", "Si 3.831 -0.016 29.013", "Si -1.897 3.345 29.009", "Ge 1.891 3.325 29.007", "Ge 0.019 0.018 29.002", "Si -0.025 2.229 29.863", "Si -1.913 5.544 29.814", "Ge 1.910 5.573 29.867", "Ge 3.872 2.216 29.812", "Si -0.023 2.210 32.226", "Ge -1.953 5.546 32.211", "Si 1.948 5.569 32.261", "Ge 3.871 2.238 32.247", "Ge 1.904 1.124 33.081", "Si 5.791 1.102 33.052", "Si 3.832 4.455 33.085", "Ge 0.017 4.436 33.043", "Si 1.944 1.122 35.480", "Ge 5.750 1.103 35.447", "Si 3.831 4.435 35.451", "Ge 0.018 4.459 35.477", "Si 3.830 0.011 36.308", "Ge -1.947 3.348 36.316", "Si 1.943 3.324 36.272", "Ge 0.019 -0.010 36.275", "Si 3.829 -0.010 38.675", "Si -1.906 3.345 38.712", "Ge 1.901 3.325 38.669", "Ge 0.019 0.013 38.708", "Si -0.018 2.234 39.535", "Si -1.905 5.547 39.502", "Ge 1.901 5.570 39.541", "Ge 3.868 2.212 39.504", "Si -0.020 2.213 41.903", "Ge -1.947 5.548 41.898", "Si 1.943 5.567 41.938", "Ge 3.868 2.235 41.936", "Ge 1.901 1.125 42.769", "Si 5.795 1.101 42.729", "Si 3.832 4.457 42.762", "Ge 0.018 4.434 42.732", "Si 1.943 1.122 45.165", "Ge 5.753 1.102 45.126", "Si 3.831 4.436 45.129", "Ge 0.019 4.457 45.165", "Si 3.831 0.012 45.989", "Ge -1.949 3.347 45.998", "Si 1.946 3.323 45.955", "Ge 0.019 -0.012 45.961", "Si 3.830 -0.009 48.356", "Si -1.907 3.344 48.395", "Ge 1.905 3.324 48.351", "Ge 0.020 0.011 48.393", "Si -0.016 2.235 49.214", "Si -1.903 5.546 49.187", "Ge 1.900 5.569 49.220", "Ge 3.868 2.210 49.191", "Si -0.018 2.214 51.580", "Ge -1.943 5.547 51.586", "Si 1.942 5.566 51.615", "Ge 3.868 2.233 51.625", "Ge 1.897 1.125 52.456", "Si 5.800 1.098 52.406", "Si 3.830 4.459 52.439", "Ge 0.023 4.431 52.422", "Si 1.938 1.123 54.853", "Ge 5.762 1.098 54.800", "Si 3.825 4.440 54.803", "Ge 0.024 4.452 54.857", "Si 3.834 0.016 55.653", "Ge -1.958 3.345 55.661", "Si 1.955 3.322 55.658", "Ge 0.020 -0.018 55.666"], "doped": ["Si 3.845 0.008 0.691", "Si -1.938 3.337 0.729", "Si 1.931 3.336 0.694", "Si -0.004 -0.002 0.733", "Si 0.000 2.229 1.487", "Si -1.922 5.561 1.502", "Si 1.914 5.557 1.490", "Si 3.842 2.221 1.505", "Si -0.002 2.227 3.850", "Si -1.925 5.560 3.860", "Si 1.916 5.557 3.851", "Si 3.842 2.222 3.861", "Si 1.918 1.114 4.647", "Si 5.772 1.113 4.637", "Si 3.844 4.448 4.638", "Si -0.004 4.446 4.648", "Si 1.918 1.114 7.004", "Si 5.770 1.113 6.998", "Si 3.843 4.448 6.998", "Si -0.005 4.446 7.005", "Si 3.845 0.002 7.787", "Si -1.931 3.335 7.786", "Si 1.921 3.336 7.790", "Si -0.006 0.001 7.788", "Si 3.844 0.003 10.146", "Si -1.932 3.335 10.146", "Si 1.920 3.336 10.148", "Si -0.007 0.002 10.146", "Si -0.006 2.224 10.931", "Si -1.931 5.558 10.931", "Si 1.919 5.558 10.933", "Si 3.845 2.224 10.937", "Si -0.006 2.223 13.289", "Si -1.931 5.558 13.290", "Si 1.919 5.557 13.290", "Si 3.844 2.223 13.296", "Si 1.917 1.111 14.079", "Si 5.772 1.110 14.078", "Si 3.844 4.448 14.079", "Si -0.006 4.446 14.072", "Si 1.917 1.109 16.438", "Si 5.773 1.108 16.437", "Si 3.844 4.448 16.438", "Si -0.006 4.445 16.429", "Si 3.846 -0.001 17.213", "Si -1.929 3.331 17.212", "Si 1.919 3.333 17.215", "Si -0.004 -0.002 17.237", "Si 3.848 0.001 19.568", "Si -1.930 3.327 19.565", "Si 1.919 3.332 19.572", "Si -0.005 -0.003 19.612", "Si -0.004 2.233 20.365", "Si -1.912 5.543 20.354", "Si 1.910 5.547 20.365", "Si 3.846 2.221 20.350", "Si -0.011 2.194 22.718", "Si -1.941 5.560 22.704", "Si 1.941 5.574 22.719", "Si 3.844 2.223 22.702", "Si 1.939 1.109 23.504", "Si 5.754 1.119 23.517", "Si 3.855 4.428 23.515", "P 0.005 4.439 23.480", "Si 1.930 1.104 25.847", "Si 5.770 1.111 25.859", "Si 3.856 4.443 25.861", "Si 0.000 4.445 25.813", "Si 3.852 -0.010 26.629", "Si -1.912 3.332 26.625", "Si 1.922 3.330 26.596", "Si 0.002 0.002 26.613", "Si 3.837 -0.031 28.994", "Si -1.880 3.350 28.990", "Ge 1.887 3.330 28.991", "Ge 0.025 0.017 29.001", "Si -0.020 2.229 29.856", "Si -1.906 5.541 29.808", "Ge 1.916 5.572 29.861", "Ge 3.880 2.212 29.775", "Si -0.018 2.211 32.217", "Ge -1.947 5.545 32.204", "Si 1.953 5.569 32.254", "Ge 3.877 2.238 32.222", "Ge 1.911 1.126 33.069", "Si 5.795 1.103 33.040", "Si 3.837 4.453 33.073", "Ge 0.023 4.435 33.038", "Si 1.951 1.123 35.469", "Ge 5.753 1.104 35.436", "Si 3.836 4.433 35.440", "Ge 0.023 4.459 35.473", "Si 3.835 0.012 36.301", "Ge -1.943 3.348 36.310", "Si 1.949 3.324 36.265", "Ge 0.024 -0.010 36.264", "Si 3.833 -0.008 38.669", "Si -1.902 3.346 38.707", "Ge 1.905 3.325 38.663", "Ge 0.022 0.014 38.700", "Si -0.015 2.235 39.530", "Si -1.902 5.548 39.496", "Ge 1.905 5.571 39.535", "Ge 3.871 2.213 39.500", "Si -0.017 2.214 41.899", "Ge -1.945 5.549 41.894", "Si 1.946 5.569 41.934", "Ge 3.871 2.236 41.934", "Ge 1.903 1.125 42.767", "Si 5.797 1.102 42.727", "Si 3.834 4.458 42.760", "Ge 0.021 4.435 42.730", "Si 1.944 1.123 45.165", "Ge 5.754 1.103 45.125", "Si 3.832 4.437 45.128", "Ge 0.019 4.458 45.164", "Si 3.832 0.013 45.990", "Ge -1.948 3.348 45.999", "Si 1.947 3.325 45.955", "Ge 0.020 -0.010 45.962", "Si 3.829 -0.007 48.358", "Si -1.907 3.346 48.398", "Ge 1.904 3.325 48.353", "Ge 0.019 0.012 48.396", "Si -0.017 2.237 49.217", "Si -1.903 5.548 49.191", "Ge 1.899 5.570 49.224", "Ge 3.868 2.212 49.195", "Si -0.020 2.216 51.585", "Ge -1.945 5.549 51.591", "Si 1.940 5.568 51.620", "Ge 3.866 2.234 51.630", "Ge 1.895 1.127 52.463", "Si 5.798 1.100 52.412", "Si 3.828 4.461 52.445", "Ge 0.020 4.433 52.428", "Si 1.935 1.125 54.861", "Ge 5.759 1.100 54.808", "Si 3.822 4.443 54.810", "Ge 0.021 4.454 54.864", "Si 3.831 0.019 55.662", "Ge -1.961 3.348 55.670", "Si 1.952 3.325 55.667", "Ge 0.017 -0.015 55.675"]}, "run_times": ["r²SCAN relaxation in our DFT code, 30 runs (144 atoms): 86 to 248 s each on 16 vCPUs (AMD EPYC, Intel Xeon).", "search of the dopant's sites with the learned potential PET-MAD (144 atoms): 690 s on 16 vCPUs (AMD EPYC).", "r²SCAN single point in our DFT code, 21 runs (2 to 144 atoms): 4 to 268 s each on 16 vCPUs (AMD EPYC, Intel Xeon).", "r²SCAN single point in our DFT code, 10 runs (144 atoms): 152 to 229 s each on 32 vCPUs (AMD EPYC).", "HSE06 single point in our DFT code, 5 runs (144 atoms): 124 to 190 s each on 32 vCPUs (AMD EPYC).", "HSE06 single point in our DFT code, 7 runs (2 to 144 atoms): 7 to 137 s each on 16 vCPUs (AMD EPYC).", "r²SCAN relaxation in our DFT code, 4 runs (432 atoms): 217 to 352 s each on 32 vCPUs (AMD EPYC).", "r²SCAN single point in our DFT code, 4 runs (432 atoms): 240 to 413 s each on 60 vCPUs (AMD EPYC, Intel Xeon).", "r²SCAN band edges of a bulk crystal in our DFT code, 4 runs (2 to 8 atoms): 4 to 33 s each on 16 vCPUs (AMD EPYC).", "HSE06 band edges of a bulk crystal in our DFT code, 2 runs (2 to 8 atoms): 6 to 48 s each on 16 vCPUs (AMD EPYC)."]}